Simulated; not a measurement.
{"formula": "SrAgAlF6", "space_group": "P-31c", "property": "Bader charges", "method": {"name": "r²SCAN, with Bader's analysis of the density", "program": "our DFT code", "known_error": "In our tests on over 100 crystals, our DFT code's and VASP's mean charges of an element differed by 0.01 e in the median, and by about 0.3 e at most, in perchlorates, where our DFT code's match a calculation with all the electrons."}, "notes": ["A Bader charge is not an oxidation state: in a salt it's usually smaller, and in an alloy it also counts how the atoms share the space.", "Our own script averages the atoms' charges, and gives any maximum of the density on a bond between two like atoms of a non-metal or metalloid to those atoms.", "The remaining notes are on the crystal's structure and ground state.", "r²SCAN puts Cu's and Ag's filled d levels too high, so such a compound's gap is typically 1 to 2 eV too narrow, and can close."], "values": {"mean_charges_e": {"Ag": 0.78, "Sr": 1.76, "Al": 2.64, "F": -0.86}, "mean_basin_volumes_Å3": {"Ag": 20.4, "Sr": 17.9, "Al": 3.0, "F": 15.0}}, "structure": {"cell": {"a": 5.661, "c": 9.487}, "sites": [["Ag", "2c", "1/3", "2/3", 0.25], ["Sr", "2b", 0, 0, 0], ["Al", "2d", "2/3", "1/3", 0.25], ["F", "12i", 0.0791, 0.3972, 0.6395]], "relaxed_in": "r²SCAN", "starting_structure": "a calculated one from the Open Quantum Materials Database"}, "ground_state": {"method": "r²SCAN", "program": "our DFT code", "energy_above_hull_meV_per_atom": 45, "magnetic_order": "none"}, "run_times": {"this_property": ["Our DFT code, r²SCAN single point with Bader charges (18 atoms, 196 k-points): 20 s on 4 vCPUs (AMD EPYC)."]}}